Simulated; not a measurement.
{"formula": "Th2Hg", "space_group": "I4/mcm", "property": "electric field gradients and quadrupole couplings", "method": {"name": "r²SCAN", "program": "dft", "known_error": "These runs use's own PAW data, which differ from the ground state's."}, "notes": ["The gradients are for atoms at rest. Vzz is the tensor's principal value of largest size. A coupling is the size of eQVzz/h, for the isotope's tabulated quadrupole moment Q (Stone, IAEA, INDC(NDS)-0833, 2021).", "Spin–orbit coupling is left out, which can move the gradients at and beside Th and Hg. In our tests it moved some heavy elements' by next to nothing, and Bi's in Bi₂Se₃ by over half.", "We haven't compared a gradient at Th and Hg with measurement, so the known error doesn't cover it."], "caution": "Some of these results are doubtful; see the notes after them.", "values": {"sites": {"Th": {"Vzz_1e21_V_per_m2": -44.7, "asymmetry": 0.03, "isotope": "229Th", "quadrupole_coupling_size_MHz": 3363, "highest_NQR_line_MHz": 1009}, "Hg": {"Vzz_1e21_V_per_m2": 20.4, "asymmetry": 0.0, "Vzz_axis": "along c (towards a neighbouring Hg)", "isotope": "201Hg", "quadrupole_coupling_size_MHz": 191, "highest_NQR_line_MHz": 95.6}}}, "structure": {"cell": {"a": 7.778, "c": 5.876}, "sites": [["Th", "8h", 0.1538, 0.6538, 0], ["Hg", "4a", 0, 0, 0.25]], "relaxed_in": "r²SCAN", "starting_structure": "a measured one from the Crystallography Open Database"}, "ground_state": {"method": "r²SCAN", "program": "dft", "energy_above_hull_meV_per_atom": 0, "magnetic_order": "none"}, "notes_on_the_results": {"notes": ["At Th, a coarser mesh of k-points may change the gradient by up to a quarter, or by 0.04 × 10²¹ V/m² where it is small."]}, "run_times": {"this_property": ["r²SCAN single point with electric field gradients (6 atoms, 14×14×14 k-mesh): 62 s on 4 vCPUs (Intel Xeon).", "r²SCAN single point with electric field gradients on a coarser k-mesh as a check (6 atoms, 11×11×11 k-mesh): 45 s on 4 vCPUs (Intel Xeon).", "Together these used 7.1 vCPU-minutes."]}}